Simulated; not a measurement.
{"material": "amorphous Ge₃₆Ag₂₅Te₃₁S₈", "family": "selector and phase-change alloys", "design": {"base": "Ge", "second": "Te", "second_percent": 31, "third": "Ag", "third_percent": 25, "fourth": "S", "fourth_percent": 8}, "nominal_atomic_percent": {"Ag": 25.0, "Ge": 36.0, "S": 8.0, "Te": 31.0}, "method": "One cell of this glass, which learned potentials quenched from the melt and DFT then relaxed. One cell's values scatter about the glass's. The melts were cooled under a load, which was chosen to bring six trial glasses near their measured densities. So fast a quench leaves more disorder than a real glass has, and the composition may really crystallise or unmix. VASP then calculated the cells in r²SCAN+rVV10 at one k-point, without spin. A cell counts as relaxed if no force is over 0.15 eV/Å. A learned potential proposes how the ions follow a strain or a field, and directions in which it slides are pinned. That can leave one cell's modulus a fifth too high. The moduli are Voigt's averages, an upper bound. Neighbours are counted within 0.4 Å of the sum of their covalent radii but not across four-membered rings, and their means are over the atoms. The mean bond length averages each kind of bond's median. The formation energy is from the elements' crystals and molecules, whose runs had their own cutoff and k-meshes, with no correction. The electrons' responses are plain r²SCAN's. The spectrum is of independent electrons on a finer mesh, with the empty bands raised by HSE06's shift. Tauc's line is fitted where α is 100,000 to 400,000 per cm. The index is at 1550 nm, from that spectrum alone. The index leaves out the defects' absorption, below the Tauc gap or under 0.25 eV in r²SCAN. A nearly gapless cell's index can be a fifth from the others'.", "check_against_measurements": {"summary": "Against measurements on chalcogenide films and glasses, this method's mean error, and its root-mean-square error in a change, were: density 3% low and 4% (32 cases, and 1 with no value); Young's modulus 14% low and 20% (32 cases); index 7% high and 11% (18 cases); dielectric constant κ 4% high and 24% (8 cases, and 2 with no value); Tauc gap 22% low and 29% (27 cases). Over amorphous materials of all sorts, they were 1% high and 2% for 50 bond lengths, and 1% high and 13% for 53 coordination numbers. Between like materials the Tauc gap did no better than predicting no change. There were too few cases to judge dielectric constant κ. No formation energy or thermal conductivity was compared.", "properties": {"density": {"bar": "met", "least_change_taken_as_resolved": "10%"}, "Young's modulus": {"bar": "missed, with an error in a change of 20%, against a bar of 13% and 44% for predicting no change", "least_change_taken_as_resolved": "22%"}, "refractive index": {"bar": "missed, with an error in a change of 11%, against a bar of 3.5% and 22% for predicting no change", "least_change_taken_as_resolved": "13%"}, "mean bond length": {"bar": "missed, with an error in a change of 2.7% among films, against a bar of 2% and 22% for predicting no change", "least_change_taken_as_resolved": "4%"}, "mean coordination number": {"bar": "missed, with an error in a change of 13% (15% among films), against a bar of 10% and 69% for predicting no change", "least_change_taken_as_resolved": "17%"}}, "failed": {"Tauc gap, between like materials": "an error in a change of 29%, against a bar of 9% and 24% for predicting no change"}}, "atoms_in_the_cell": {"Ag": 26, "Ge": 37, "S": 8, "Te": 32}, "density_g_per_cm3": 6.222, "youngs_modulus_gpa": 35.252, "mean_coordination": 4.33, "mean_bond_length_angstrom": 2.724, "formation_energy_ev_per_atom": 0.032, "bulk_modulus_gpa": 37.5, "shear_modulus_gpa": 13.121, "failures": [], "structure_from_the_learned_potential": {"cubic_cell_side_angstrom": 13.722, "positions_angstrom": {"Ag": [[1.311, 9.832, 12.377], [6.208, 11.756, 0.791], [6.539, 2.872, 10.209], [3.465, 10.013, 8.299], [10.829, 13.125, 11.059], [4.438, 1.733, 4.166], [3.309, 13.62, 9.877], [2.644, 12.466, 12.396], [8.297, 0.508, 10.78], [7.866, 0.194, 1.616], [8.604, 13.034, 6.462], [4.174, 0.981, 7.011], [3.463, 6.84, 11.084], [9.417, 7.805, 2.773], [13.259, 3.45, 8.867], [7.135, 10.647, 5.491], [7.088, 5.332, 0.877], [0.165, 5.589, 3.937], [10.617, 10.414, 2.807], [9.338, 9.573, 0.231], [11.036, 13.07, 4.717], [3.544, 2.331, 1.429], [9.29, 3.005, 9.395], [2.428, 4.007, 8.682], [1.377, 8.407, 9.817], [1.443, 1.215, 7.993]], "Ge": [[9.168, 12.479, 8.974], [8.751, 8.402, 8.947], [9.557, 3.476, 3.566], [13.092, 3.754, 2.317], [4.042, 3.015, 11.067], [7.585, 9.743, 11.927], [12.048, 8.131, 6.361], [3.651, 11.746, 4.494], [12.382, 12.511, 6.736], [7.267, 1.418, 12.973], [6.721, 6.959, 8.804], [8.191, 3.633, 6.856], [3.094, 5.183, 3.779], [9.86, 1.401, 7.338], [9.724, 2.088, 0.205], [10.979, 10.985, 8.149], [10.765, 3.928, 1.474], [4.408, 7.329, 3.382], [11.406, 9.703, 12.347], [6.461, 4.548, 8.35], [1.511, 12.977, 4.828], [0.567, 6.456, 11.551], [8.873, 4.986, 11.688], [10.776, 6.651, 10.457], [2.092, 12.75, 1.191], [1.621, 4.899, 13.25], [0.142, 13.193, 2.751], [10.929, 5.913, 6.501], [4.071, 6.665, 6.83], [7.494, 2.165, 3.155], [11.894, 12.138, 1.418], [10.95, 2.128, 5.117], [3.169, 9.48, 3.745], [13.269, 10.459, 4.069], [1.806, 6.659, 5.77], [12.52, 1.499, 3.19], [5.73, 7.418, 1.283]], "S": [[4.47, 4.446, 7.182], [12.578, 5.159, 10.75], [4.449, 7.68, 8.869], [11.007, 0.618, 1.608], [7.054, 3.743, 12.595], [3.768, 4.779, 12.582], [9.911, 5.542, 8.51], [0.921, 12.298, 6.912]], "Te": [[12.176, 0.623, 8.633], [1.973, 1.8, 5.327], [8.64, 12.327, 13.102], [1.325, 10.19, 1.978], [4.488, 13.136, 2.467], [7.236, 9.395, 2.128], [5.068, 10.602, 12.265], [9.592, 9.328, 6.501], [1.512, 2.091, 10.584], [4.443, 0.998, 12.87], [5.914, 0.403, 9.171], [13.143, 7.974, 13.41], [8.665, 12.206, 3.743], [5.983, 7.824, 5.454], [12.815, 12.012, 12.64], [1.87, 6.453, 1.661], [9.752, 6.096, 0.439], [8.857, 5.673, 4.797], [4.94, 11.831, 6.693], [5.513, 3.886, 2.644], [7.279, 10.614, 9.372], [0.756, 6.224, 8.105], [1.693, 11.275, 10.017], [6.905, 6.961, 11.442], [1.618, 9.259, 5.871], [12.62, 3.941, 6.104], [12.163, 9.133, 9.767], [3.739, 8.482, 13.483], [12.098, 7.958, 3.626], [6.874, 1.551, 5.678], [10.861, 2.219, 11.586], [0.885, 2.577, 0.495]]}}, "structure_relaxed_by_dft": {"cubic_cell_side_angstrom": 13.793, "positions_angstrom": {"Ag": [[1.169, 9.92, 12.524], [6.191, 11.686, 0.886], [6.618, 2.897, 10.41], [3.584, 10.099, 8.515], [11.007, 13.164, 10.825], [4.451, 1.7, 4.051], [3.526, 13.447, 9.958], [2.505, 12.571, 12.519], [8.38, 0.536, 10.913], [7.848, 13.787, 1.804], [8.741, 13.138, 6.488], [4.401, 1.038, 6.96], [3.7, 6.921, 11.15], [9.406, 7.811, 2.917], [13.519, 3.492, 9.096], [7.091, 10.809, 5.439], [7.031, 5.316, 0.998], [0.136, 5.43, 4.111], [10.67, 10.343, 2.628], [9.309, 9.485, 0.177], [11.19, 13.32, 4.688], [3.626, 2.886, 1.406], [9.29, 3.168, 9.501], [2.535, 3.932, 8.777], [1.408, 8.427, 9.958], [1.717, 1.134, 8.043]], "Ge": [[9.224, 12.574, 8.988], [8.86, 8.474, 8.932], [9.611, 3.508, 3.481], [13.116, 3.84, 2.309], [4.162, 2.965, 11.306], [7.535, 9.983, 11.993], [12.086, 8.266, 6.329], [3.636, 11.769, 4.525], [12.448, 12.568, 6.705], [7.423, 1.389, 13.288], [6.769, 7.04, 8.772], [8.246, 3.626, 6.859], [2.894, 5.262, 3.535], [9.946, 1.499, 7.426], [9.827, 2.22, 0.1], [10.99, 11.063, 8.088], [10.817, 4.092, 1.375], [4.35, 7.345, 3.294], [11.332, 9.786, 12.207], [6.589, 4.561, 8.486], [1.504, 13.035, 4.848], [0.443, 6.557, 11.609], [8.811, 5.161, 11.738], [10.863, 6.65, 10.566], [2.057, 12.824, 1.233], [1.576, 5.063, 13.32], [0.112, 13.32, 2.779], [11.084, 5.947, 6.559], [4.119, 6.549, 6.807], [7.539, 2.164, 3.076], [11.969, 12.182, 1.409], [10.95, 2.213, 5.126], [3.127, 9.508, 3.731], [13.331, 10.207, 4.406], [1.812, 6.508, 5.82], [12.461, 1.538, 3.1], [5.68, 7.456, 1.145]], "S": [[4.576, 4.351, 7.322], [12.577, 5.103, 10.933], [4.462, 7.681, 8.818], [10.97, 0.601, 1.528], [7.193, 3.72, 12.807], [3.732, 4.855, 12.656], [9.966, 5.667, 8.534], [0.903, 12.23, 6.887]], "Te": [[12.398, 0.67, 8.62], [2.06, 1.767, 5.387], [8.601, 12.407, 13.188], [1.237, 10.315, 2.027], [4.509, 13.16, 2.505], [7.23, 9.377, 2.159], [5.011, 10.85, 12.332], [9.596, 9.36, 6.455], [1.708, 1.92, 10.648], [4.583, 1.059, 13.193], [6.051, 0.448, 9.271], [12.976, 8.059, 13.445], [8.875, 12.163, 3.815], [5.955, 7.776, 5.378], [12.792, 12.069, 12.657], [1.706, 6.719, 1.57], [9.627, 6.268, 0.428], [8.97, 5.656, 4.862], [4.935, 11.861, 6.738], [5.606, 4.029, 2.982], [7.337, 10.684, 9.376], [0.85, 6.175, 8.228], [1.676, 11.31, 10.101], [6.827, 7.031, 11.441], [1.668, 9.143, 5.919], [12.707, 3.876, 6.238], [12.175, 9.061, 9.615], [3.66, 8.642, 13.428], [12.17, 7.864, 3.532], [7.019, 1.542, 5.665], [10.88, 2.138, 11.526], [0.921, 2.697, 0.507]]}}, "run_times": ["melt and quench on the learned potential PET-MAD-S 1.6 (with VASP's single points, to correct its pressure), 6 runs (97 to 103 atoms): 5,940 to 6,303 s each on 4 vCPUs (AMD EPYC).", "r²SCAN+rVV10 relaxation in VASP, 6 runs (97 to 103 atoms): 631 to 1,559 s each on 16 vCPUs (AMD EPYC, Intel Xeon).", "a step, with no result, 4 runs: 61 to 122 s each on 16 vCPUs (AMD EPYC, Intel Xeon).", "r²SCAN+rVV10 elastic constants in VASP, 6 runs (97 to 103 atoms): 1,098 to 2,143 s each on 16 vCPUs (AMD EPYC, Intel Xeon).", "HSE06 levels in VASP, 4 runs (97 to 103 atoms): 248 to 327 s each on 16 vCPUs (AMD EPYC, Intel Xeon).", "r²SCAN optical spectrum in VASP, 4 runs (97 to 103 atoms): 438 to 1,283 s each on 16 vCPUs (AMD EPYC, Intel Xeon)."]}